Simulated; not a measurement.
{"formula": "Rb2TbGaSi4O12", "space_group": "C2/c", "property": "Bader charges", "method": {"name": "r²SCAN, with Bader's analysis of the density", "program": "our DFT code", "known_error": "In our tests on ten compounds of lanthanides with 4f in the core, our DFT code's charge on the lanthanide was 0.03 to 0.08 e higher than VASP's, and no other element's differed by more."}, "notes": ["Sites are numbered by element in the order of the structure's list, and are given only where an element's atoms differ by 0.05 e or more.", "A Bader charge is not an oxidation state: in a salt it's usually smaller, and in an alloy it also counts how the atoms share the space.", "Our own script averages the atoms' charges, and gives any maximum of the density on a bond between two like atoms of a non-metal or metalloid to those atoms.", "The remaining notes are on the crystal's structure and ground state.", "Tb is calculated as trivalent, with its 4f electrons held in the core, so their moment and levels are left out. Its PAW file is pslibrary's, regenerated with an added f projector that was set by agreement with VASP.", "Tb's filled 4f level can really lie above the anions' bands, and narrow the gap greatly.", "The gap in r²SCAN is usually too narrow, unless a real 4f level lies inside it."], "values": {"mean_charges_e": {"Rb": 0.89, "Tb": 2.29, "Ga": 2.0, "Si": 3.33, "O": -1.62}, "charges_of_unlike_sites_e": {"O1": -1.54, "O2": -1.54, "O3": -1.56, "O4": -1.7, "O5": -1.7, "O6": -1.7, "O7": -1.55, "O8": -1.61, "O9": -1.7, "O10": -1.6, "O11": -1.61, "O12": -1.58}, "mean_basin_volumes_Å3": {"Rb": 26.7, "Tb": 14.1, "Ga": 8.6, "Si": 2.8, "O": 17.4}}, "structure": {"cell": {"a": 26.925, "b": 7.282, "c": 14.902, "beta": 123.23}, "sites": [["Rb", "8f", 0.0351, 0.2348, 0.4538], ["Rb", "8f", 0.1913, 0.0056, 0.9659], ["Tb", "8f", 0.231, 0.2184, 0.7505], ["Ga", "8f", 0.0698, 0.2006, 0.7255], ["Si", "8f", 0.0622, 0.2722, 0.9216], ["Si", "8f", 0.1198, 0.1411, 0.1605], ["Si", "8f", 0.163, 0.4755, 0.2967], ["Si", "8f", 0.168, 0.4704, 0.5091], ["O", "8f", 0.0055, 0.3281, 0.6207], ["O", "8f", 0.0669, 0.138, 0.8405], ["O", "8f", 0.0728, 0.0089, 0.1637], ["O", "8f", 0.0927, 0.1564, 0.0324], ["O", "8f", 0.0976, 0.5368, 0.4406], ["O", "8f", 0.1129, 0.3434, 0.2018], ["O", "8f", 0.1417, 0.3107, 0.7727], ["O", "8f", 0.1727, 0.2929, 0.5765], ["O", "8f", 0.1776, 0.4036, 0.4124], ["O", "8f", 0.1879, 0.0766, 0.2267], ["O", "8f", 0.2122, 0.3634, 0.075], ["O", "8f", 0.2228, 0.4795, 0.2973]], "relaxed_in": "r²SCAN", "starting_structure": "a measured one from the Crystallography Open Database"}, "ground_state": {"method": "r²SCAN", "program": "our DFT code", "energy_above_hull_meV_per_atom": 0, "magnetic_order_without_4f_moments": "none"}, "notes_on_the_results": {"notes": ["The basins leave out 3% of the cell, where the density is under 0.001 electrons per bohr³."]}, "run_times": {"this_property": ["Our DFT code, r²SCAN single point with Bader charges (80 atoms, 40 k-points): 94 s on 16 vCPUs (AMD EPYC)."]}}